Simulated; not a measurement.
{"formula": "MnTiO3", "space_group": "R3c", "property": "electric field gradients and quadrupole couplings", "method": {"name": "r²SCAN+U (U = 1.7 eV on Mn and 1.4 eV on Ti)", "program": "dft", "known_error": "In our tests on 74 crystals, none a known magnet or with a U, 83 quadrupole couplings lay typically 10% from the measured ones, but small ones can be far off, and in four salts with nearly degenerate d orbitals Fe's Mössbauer splittings were mostly 1.6 to 3 times too large."}, "notes": ["The gradients are for atoms at rest. Vzz is the tensor's principal value of largest size. A coupling is the size of eQVzz/h, for the isotope's tabulated quadrupole moment Q (Stone, IAEA, INDC(NDS)-0833, 2021).", "The gradients are those of the magnetic state, whose order, uneven filling of the orbitals or slight distortion can give a site a gradient or an asymmetry that the structure's symmetry forbids. Where it makes a site's atoms differ, the largest is given. An NQR line leaves out the hyperfine field of that order, which would split it.", "The remaining notes are on the crystal's structure and ground state.", "The measured crystal that matches it was made under high pressure, and may be only metastable at normal pressure.", "A real form can lie above another if it is made at high pressure or temperature. DFT can also misrank two forms, as r²SCAN puts rutile above anatase, and hcp Co above bcc.", "In our tests on oxides of divalent Mn or Ni, the gap in r²SCAN with a U was mostly too narrow, by up to 1.8 eV.", "r²SCAN+U can choose the wrong magnetic order, or give one to a crystal that really has none."], "caution": "The crystal's structure or ground state is in some doubt; see the notes after the results.", "values": {"sites": {"Mn": {"Vzz_1e21_V_per_m2": 3.27, "asymmetry": 0.0, "Vzz_axis": "along c", "isotope": "55Mn", "quadrupole_coupling_size_MHz": 26.1, "highest_NQR_line_MHz": 7.83}, "Ti": {"Vzz_1e21_V_per_m2": 2.02, "asymmetry": 0.0, "isotope": "49Ti", "quadrupole_coupling_size_MHz": 12.1, "highest_NQR_line_MHz": 2.59}, "O": {"Vzz_1e21_V_per_m2": -2.06, "asymmetry": 0.5, "isotope": "17O", "quadrupole_coupling_size_MHz": 1.27, "highest_NQR_line_MHz": 0.365}}}, "structure": {"cell": {"a": 5.203, "c": 13.777}, "sites": [["Mn", "6a", 0, 0, 0], ["Ti", "6a", 0, 0, 0.2219], ["O", "18b", 0.0568, 0.342, 0.2851]], "relaxed_in": "r²SCAN+U (U = 1.7 eV on Mn and 1.4 eV on Ti)", "starting_structure": "a measured one from the Crystallography Open Database"}, "ground_state": {"method": "r²SCAN+U", "program": "dft", "energy_above_hull_meV_per_atom": 37, "magnetic_order": "antiferromagnetic"}, "notes_on_the_results": {"notes": ["By Löwdin's projections, Mn's d orbitals hold 5.23 electrons, and dxy + dx²−y² − (dxz + dyz)/2 − dz² is +0.02, with z along the axis of Vzz. These counts move charge from anions to cations, so they compare only between sites with like neighbours, and to about 0.03 electron. A positive imbalance makes Vzz more positive, but uneven p orbitals, which aren't counted, often outweigh it.", "The remaining notes are on the crystal's structure and ground state.", "The crystal lies 37 meV per atom above another structure of this formula, a measured one (COD 9007384) in space group R-3."]}, "run_times": {"this_property": ["r²SCAN+U single point with electric field gradients (10 atoms, 7×7×7 k-mesh, spin-polarised): 38 s on 4 vCPUs (AMD EPYC).", "r²SCAN+U single point (10 atoms, 7×7×7 k-mesh, spin-polarised): 41 s on 4 vCPUs (AMD EPYC).", "Together these used 5.3 vCPU-minutes."]}}